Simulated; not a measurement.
{"formula": "GeH3SBr3", "space_group": "Pc", "property": "spin–orbit splittings at the band edges", "method": {"name": "r²SCAN with spin–orbit coupling", "program": "dft", "known_error": "In our tests on 11 semiconductors with no atom heavier than tellurium, r²SCAN's split-off energies were typically 5% under the measured ones (in Carrier and Wei, arXiv:cond-mat/0403409), while its gaps are usually too narrow, and its spin splittings have had only one test against measurement (Sakano et al., arXiv:1205.3005)."}, "notes": ["The bands, and so the gap, were made self-consistent with spin–orbit coupling, with no atom moved.", "Coordinates of k are in the reciprocal axes of the conventional cell."], "caution": "The crystal's structure or ground state is in some doubt; see the notes after the results.", "values": {"r²SCAN_gap_without_the_coupling_eV": 1.55, "r²SCAN_gap_with_the_coupling_eV": 1.51, "valence_top_at": "near k = (0.49, 0, −0.01)", "conduction_bottom_at": "near k = (0.5, 0.02, 0)", "valence_spin_splitting_meV": 5, "valence_spin_splitting_coefficient_α_eV_Å": 0.29, "conduction_spin_splitting_meV": 6, "conduction_spin_splitting_coefficient_α_eV_Å": 0.18}, "structure": {"cell": {"a": 5.643, "b": 7.684, "c": 8.108, "beta": 90.99}, "sites": [["Ge", "2a", 0, 0.2276, 0], ["H", "2a", 0.3367, 0.3926, 0.5753], ["H", "2a", 0.5252, 0.2266, 0.7116], ["H", "2a", 0.6901, 0.3948, 0.5685], ["S", "2a", 0.5133, 0.2752, 0.5453], ["Br", "2a", 0.0212, 0.0479, 0.6617], ["Br", "2a", 0.0189, 0.4474, 0.2396], ["Br", "2a", 0.5434, 0.2304, 0.9815]], "relaxed_in": "r²SCAN+rVV10", "starting_structure": "a calculated one from the Alexandria database"}, "ground_state": {"method": "r²SCAN+rVV10", "program": "dft", "energy_above_hull_meV_per_atom": 18, "magnetic_order": "none"}, "notes_on_the_results": {"notes": ["Without the coupling, neither edge is a threefold level that lies clear of the other bands, so no split-off energy is given.", "Spins at the valence edge: the band's two branches lie 5.2 meV apart. The edge lies 0.010 Å⁻¹ from the zone-boundary point k = (0.5, 0, 0), where time reversal makes them meet, and under 1 meV higher than the band there. Near that point they part by 2αk, with a linear coefficient α of 0.29 eV Å roughly along [2 0 1], 0.14 along [0 1 0], and next to nothing at right angles to both. The spins mix Rashba's pattern with Dresselhaus's. Their component along any one axis makes up at most 81% of their squared length, with each direction of k weighted by its splitting squared. Rashba's pattern makes up 83% of the spins' squared length, with the same weights.", "Spins at the conduction edge: the band's two branches lie 6.1 meV apart. The edge lies 0.017 Å⁻¹ from the zone-boundary point k = (0.5, 0, 0), where time reversal makes them meet, and 1.5 meV lower than the band there. Near that point they part by 2αk, with a linear coefficient α of 0.18 eV Å along [0 1 0] and next to nothing across it. The spins keep mostly to one axis, roughly along [0 0 1]. Their component along it makes up 92% of their squared length, with each direction of k weighted by its splitting squared. Rashba's pattern makes up 57% of the spins' squared length, with the same weights.", "The remaining notes are on the crystal's structure and ground state.", "The crystal's relaxation moved far from the starting structure.", "In our tests on crystals of molecules, so narrow a gap in r²SCAN+rVV10 was typically 25 to 40% narrower than HSE06's, which may itself be too narrow."]}, "run_times": {"this_property": ["r²SCAN single point (16 atoms, 24 k-points): 8 s on 4 vCPUs (Intel Xeon).", "r²SCAN single point (16 atoms, 112 k-points): 9 s on 16 vCPUs (Intel Xeon).", "r²SCAN single point with band energies (16 atoms, 24 k-points, bands at 77 k-points): 15 s on 16 vCPUs (Intel Xeon).", "r²SCAN single point with band energies (16 atoms, 24 k-points, bands at 5 k-points): 11 s on 4 vCPUs (Intel Xeon).", "r²SCAN+SOC single point with band energies (16 atoms, 24 k-points, with a search for the band edges over many further k-points): 71 s on 16 vCPUs (Intel Xeon).", "Together these used 27 vCPU-minutes."]}}